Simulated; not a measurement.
{"formula": "PbClF", "space_group": "P4/nmm", "property": "Bader charges", "method": {"name": "r²SCAN, with Bader's analysis of the density", "program": "our DFT code", "known_error": "In our tests on over 100 crystals, our DFT code's and VASP's mean charges of an element differed by 0.01 e in the median, and by about 0.3 e at most, in perchlorates, where our DFT code's match a calculation with all the electrons."}, "notes": ["A Bader charge is not an oxidation state: in a salt it's usually smaller, and in an alloy it also counts how the atoms share the space.", "Our own script averages the atoms' charges, and gives any maximum of the density on a bond between two like atoms of a non-metal or metalloid to those atoms.", "The values leave out spin–orbit coupling.", "The remaining notes are on the crystal's structure and ground state.", "Without spin–orbit coupling, the gap in r²SCAN of a halide of Tl or Pb is typically about 10% too narrow.", "With spin–orbit coupling a gap in r²SCAN is usually too narrow, so it needn't be nearer the real one than the gap without."], "structure": {"origin_choice": 2, "cell": {"a": 4.108, "c": 7.262}, "sites": [["Pb", "2c", 0.25, 0.25, 0.2043], ["Cl", "2c", 0.25, 0.25, 0.6502], ["F", "2a", 0.75, 0.25, 0]], "relaxed_in": "r²SCAN", "starting_structure": "a measured one from the Crystallography Open Database"}, "values": {"mean_charges_e": {"Pb": 1.51, "Cl": -0.71, "F": -0.8}, "mean_basin_volumes_Å3": {"Pb": 20.9, "Cl": 27.6, "F": 12.8}}, "ground_state": {"method": "r²SCAN", "program": "our DFT code", "energy_above_hull_meV_per_atom": 0, "magnetic_order": "none"}, "run_times": {"this_property": ["Our DFT code, r²SCAN single point with Bader charges (6 atoms, 294 k-points): 4 s on 4 vCPUs (AMD EPYC)."]}}